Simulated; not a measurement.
{"formula": "MnPd8Sn2", "space_group": "Immm", "property": "orbital make-up of the electronic states", "method": {"name": "r²SCAN, with Löwdin's projections of the states", "program": "our DFT code", "known_error": "In our tests on 61 crystals, our DFT code and VASP agreed within 0.05 eV on a centre and 1 point on a share nine times in ten, but another choice of orbitals often changes a share by 10 to 60% of itself, and typically moves a centre by 0.1 eV, or by 0.3 for an early metal's d and 0.7 for a metal's p."}, "notes": ["Our DFT code projects the states on free atoms' orbitals, made orthogonal by Löwdin's method, and our own script averages over energy, so counts and shares are approximate.", "A shell's centre is the mean energy of the middle 80% of its filled states, over all its element's atoms, and its marks are the means around their 10% and 90% points. Its count includes its share of the bonds, so a formally empty shell has one too.", "Energies are from the Fermi level, and states are counted down to −12 eV, or −17 for Sn 5s and Sn 5p. A shell may have gaps between its marks, so its centre is a mean and needn't be a level. Weight in a distant band can pull a mark far out, and the centre too.", "Densities of states are of both spins, and are converged to about 5%, except beside narrow peaks and in dips. Those at the Fermi level are averaged over about 0.1 eV, so beside a steep edge they take in its tail.", "The rest of the states lies in shells that aren't named, such as most elements' outer s, or in no orbital, as between the atoms. Most metals' empty p shells aren't projected on, so their neighbours' counts and shares take in part of that weight.", "These states are calculated without spin–orbit coupling, which would split Sn 5p.", "The remaining notes are on the crystal's structure and ground state.", "r²SCAN can give a metal moments that are too large, or that the real one lacks, and can choose the wrong order."], "values": {"filled_shells": {"Mn 3d": {"electrons_per_atom": 5.4, "centre_eV": -3.05, "lower_mark_eV": -4.6, "upper_mark_eV": -1.3}, "Pd 4d": {"electrons_per_atom": 9.4, "centre_eV": -2.78, "lower_mark_eV": -4.7, "upper_mark_eV": -1.1}, "Sn 5s": {"electrons_per_atom": 1.3, "centre_eV": -8.1, "lower_mark_eV": -9.4, "upper_mark_eV": -2.0}, "Sn 5p": {"electrons_per_atom": 2.5, "centre_eV": -3.9, "lower_mark_eV": -5.6, "upper_mark_eV": -0.8}}, "states_at_the_fermi_level_per_eV_per_atom": 0.33, "mean_states_per_eV_per_atom_in_ranges_from_the_fermi_level": {"−1.5 to 0 eV": 1.02, "−0.3 to 0 eV": 0.36, "0 to 0.3 eV": 0.32, "0 to 1.5 eV": 0.33}, "shares_at_the_fermi_level_percent": {"Pd 4d": 48, "Sn 5p": 19, "Sn 5s": 5, "Mn 3d": 5, "the rest": 23}, "states_at_the_fermi_level_per_eV_per_atom_of_its_element": {"Mn 3d": 0.17, "Pd 4d": 0.22, "Sn 5s": 0.093, "Sn 5p": 0.36}}, "structure": {"cell": {"a": 4.116, "b": 7.259, "c": 12.062}, "sites": [["Mn", "2a", 0, 0, 0], ["Pd", "4h", 0, 0.2148, 0.5], ["Pd", "4j", 0.5, 0, 0.1501], ["Pd", "8l", 0, 0.2648, 0.1603], ["Sn", "4i", 0, 0, 0.319]], "relaxed_in": "r²SCAN", "starting_structure": "a calculated one from the Alexandria database"}, "ground_state": {"method": "r²SCAN", "program": "our DFT code", "energy_above_hull_meV_per_atom": 46, "magnetic_order": "antiferromagnetic"}, "notes_on_the_results": {"notes": ["Within 1.5 eV of the Fermi level the density of states, per eV and atom and averaged over about 0.1 eV, is highest (2.15) at the lower end of that range. Within 1.5 eV of the Fermi level it is lowest (0.22) at +0.70 eV."]}, "run_times": {"this_property": ["Our DFT code, r²SCAN single point with density of states (22 atoms, 135 k-points, 864-point k-mesh for the density of states, spin-polarised): 96 s on 16 vCPUs (AMD EPYC)."]}}